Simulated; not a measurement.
{"formula": "CsAgBr2", "space_group": "P4/nmm", "property": "orbital make-up of the electronic states", "method": {"name": "r²SCAN+rVV10, with Löwdin's projections of the states", "program": "our DFT code", "known_error": "In our tests on 61 crystals, our DFT code and VASP agreed within 0.05 eV on a centre and 1 point on a share nine times in ten, but another choice of orbitals often changes a share by 10 to 60% of itself, and typically moves a centre by 0.1 eV, or by 0.3 for an early metal's d and 0.7 for a metal's p."}, "notes": ["Our DFT code projects the states on free atoms' orbitals, made orthogonal by Löwdin's method, and our own script averages over energy, so counts and shares are approximate.", "A shell's centre is the mean energy of the middle 80% of its filled states, over all its element's atoms, and its marks are the means around their 10% and 90% points. Its count includes its share of the bonds, so a formally empty shell has one too.", "Energies are from the valence-band top, and states are counted down to −12 eV, or −17 for Cs 5p and Br 4p. A shell may have gaps between its marks, so its centre is a mean and needn't be a level. Weight in a distant band can pull a mark far out, and the centre too.", "The shares of the highest filled and the lowest empty state are means over any states that are degenerate with them. Those within 0.3 eV can differ, since a flatter band nearby can outweigh that state.", "The empty d shell of Cs isn't projected on, so the other atoms' shares take in part of that weight.", "These states are calculated without spin–orbit coupling, which would split Br 4p and Cs 5p.", "The remaining notes are on the crystal's structure and ground state.", "r²SCAN+rVV10 puts Cu's and Ag's filled d levels too high, so such a compound's gap is typically 1 to 2 eV too narrow, and can close."], "caution": "Some of these results are doubtful; see the notes after them.", "structure": {"origin_choice": 2, "cell": {"a": 5.232, "c": 10.114}, "sites": [["Cs", "2c", 0.25, 0.25, 0.2875], ["Ag", "2c", 0.25, 0.25, 0.8975], ["Br", "2a", 0.75, 0.25, 0], ["Br", "2c", 0.25, 0.25, 0.6391]], "relaxed_in": "r²SCAN+rVV10", "starting_structure": "a calculated one from the Materials Project"}, "values": {"filled_shells": {"Cs 5p": {"electrons_per_atom": 6.0, "centre_eV": -7.7, "lower_mark_eV": -7.8, "upper_mark_eV": -7.6}, "Ag 4d": {"electrons_per_atom": 9.9, "centre_eV": -2.57, "lower_mark_eV": -3.8, "upper_mark_eV": -1.0}, "Br 4p": {"electrons_per_atom": 5.6, "centre_eV": -2.26, "lower_mark_eV": -4.1, "upper_mark_eV": -0.8}}, "shares_within_0.3_eV_of_the_valence_band_top_percent": {"Br 4p": 65, "Ag 4d": 34, "the rest": 1}, "shares_within_0.3_eV_of_the_conduction_band_bottom_percent": {"Br 4p": 8, "the rest": 92}, "shares_of_the_highest_filled_state_percent": {"Br 4p": 68, "Ag 4d": 32}, "shares_of_the_lowest_empty_state_percent": {"Br 4p": 4, "the rest": 96}}, "ground_state": {"method": "r²SCAN+rVV10", "program": "our DFT code", "energy_above_hull_meV_per_atom": 0, "magnetic_order": "none"}, "notes_on_the_results": {"notes": ["The highest energy at which Cs 5p holds most of the states is −7.61 eV, and the next band begins 2.85 eV above that.", "The rest of the states lies in shells that aren't named, such as most elements' outer s, or in no orbital, as between the atoms. At the conduction-band bottom it is so large that the named shells are a poor description. Most metals' empty p shells aren't projected on, so their neighbours' counts and shares take in part of that weight."]}, "run_times": {"this_property": ["Our DFT code, r²SCAN+rVV10 single point with density of states (8 atoms, 75 k-points, 726-point k-mesh for the density of states): 12 s on 16 vCPUs (AMD EPYC)."]}}